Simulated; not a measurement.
{"formula": "CsCuZnSe2", "space_group": "Cmme", "property": "spin–orbit splittings at the band edges", "method": {"name": "r²SCAN with spin–orbit coupling", "program": "dft", "known_error": "In our tests on 11 semiconductors with no atom heavier than tellurium, r²SCAN's split-off energies were typically 5% under the measured ones (in Carrier and Wei, arXiv:cond-mat/0403409), while its gaps are usually too narrow, and its spin splittings have had only one test against measurement (Sakano et al., arXiv:1205.3005)."}, "notes": ["The bands, and so the gap, were made self-consistent with spin–orbit coupling, with no atom moved.", "The crystal has an inversion, which with time reversal keeps every level twofold, so no band's spins are split.", "Coordinates of k are in the reciprocal axes of the conventional cell.", "The remaining notes are on the crystal's structure and ground state.", "r²SCAN+rVV10 puts Cu's and Ag's filled d levels too high, so such a compound's gap is typically 0.6 to 1.1 eV too narrow, and can close."], "structure": {"cell": {"a": 6.154, "b": 14.004, "c": 6.201}, "sites": [["Cs", "4g", 0, 0.25, 0.2331], ["Cu", "4c", 0, 0, 0], ["Zn", "4b", 0.25, 0, 0.5], ["Se", "8m", 0, 0.1017, 0.7167]], "relaxed_in": "r²SCAN+rVV10", "starting_structure": "a calculated one from the Alexandria database"}, "values": {"r²SCAN_gap_without_the_coupling_eV": 2.27, "r²SCAN_gap_with_the_coupling_eV": 2.25, "valence_top_at": "zone-boundary point k = (0, 0, 0.5)", "conduction_bottom_at": "zone-boundary point k = (0, 1, 0)", "valence_spin_splitting_meV": 0, "valence_spin_splitting_coefficient_α_eV_Å": 0, "conduction_spin_splitting_meV": 0, "conduction_spin_splitting_coefficient_α_eV_Å": 0}, "ground_state": {"method": "r²SCAN+rVV10", "program": "dft", "energy_above_hull_meV_per_atom": 37, "magnetic_order": "none"}, "notes_on_the_results": {"notes": ["Without the coupling, neither edge is a threefold level that lies clear of the other bands, so no split-off energy is given."]}, "run_times": {"this_property": ["r²SCAN single point, 2 runs (10 atoms): 6 s (36 k-points) and 15 s (144 k-points) on 4 vCPUs (Intel Xeon).", "r²SCAN single point with band energies, 2 runs (10 atoms, 36 k-points): 16 s (bands at 15 k-points) and 19 s (bands at 64 k-points) on 4 vCPUs (Intel Xeon).", "r²SCAN+SOC single point with band energies (10 atoms, 36 k-points, with a search for the band edges over many further k-points): 20 s on 16 vCPUs (Intel Xeon).", "Together these used 9.1 vCPU-minutes."]}}